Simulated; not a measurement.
{"formula": "Fe3GeC", "space_group": "Cmcm", "property": "Bader charges", "method": {"name": "r²SCAN, with Bader's analysis of the density", "program": "our DFT code", "known_error": "In our tests on over 100 crystals, our DFT code's and VASP's mean charges of an element differed by 0.01 e in the median, and by about 0.3 e at most, in perchlorates, where our DFT code's match a calculation with all the electrons."}, "notes": ["A Bader charge is not an oxidation state: in a salt it's usually smaller, and in an alloy it also counts how the atoms share the space.", "Our own script averages the atoms' charges, and gives any maximum of the density on a bond between two like atoms of a non-metal or metalloid to those atoms.", "Electrons between the atoms, as in an electride, count as an atom's unless the density has a maximum there.", "The remaining notes are on the crystal's structure and ground state.", "r²SCAN puts the magnetic metals Cr, Fe and Co too low in energy beside many of their compounds, so one that has been made can seem unstable, most of all where that element is among its competing phases.", "r²SCAN can give a metal moments that are too large, or that the real one lacks, and can choose the wrong order."], "values": {"mean_charges_e": {"Fe": 0.54, "Ge": -0.37, "C": -1.25}, "mean_basin_volumes_Å3": {"Fe": 10.1, "Ge": 15.3, "C": 8.6}}, "structure": {"cell": {"a": 2.867, "b": 10.073, "c": 7.495}, "sites": [["Fe", "4c", 0, 0.0298, 0.25], ["Fe", "8f", 0, 0.3737, 0.0414], ["Ge", "4c", 0, 0.7391, 0.25], ["C", "4a", 0, 0, 0]], "relaxed_in": "r²SCAN", "starting_structure": "a calculated one from the Alexandria database"}, "ground_state": {"method": "r²SCAN", "program": "our DFT code", "energy_above_hull_meV_per_atom": 201, "magnetic_order": "antiferromagnetic"}, "run_times": {"this_property": ["Our DFT code, r²SCAN single point with Bader charges (20 atoms, 420 k-points, spin-polarised): 2.6 min on 16 vCPUs (Intel Xeon)."]}}